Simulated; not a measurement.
{"formula": "MnPt2Zn", "space_group": "I4/mmm", "property": "relaxed structure and formation energy", "method": {"name": "r²SCAN", "program": "our DFT code", "known_error": "On magnetic metals in our tests, it missed measured formation enthalpies by 0.08 eV per atom and volumes by 2% on average. Its competing phases and elements may have used any of our builds. Put on one zero, their energies agreed within 0.13 meV per atom in nine of ten, but about one magnetic run in fifty ended in another state."}, "notes": ["A learned potential took the relaxation's first steps, and DFT finished it. No distortion of lower symmetry was looked for, except any that an order of spins or orbitals brings, so the crystal may be unstable against one.", "The values with spin–orbit coupling rest on a further run, with no atom moved and the spins started along c. All the others leave it out. In our tests on six compounds, our DFT code and VASP differed by 0.01 eV per atom on average in the coupling's effect on the formation energy.", "The hull is built from a list of measured and predicted phases of these elements, in the same method. Most of those were relaxed by a learned potential and then loosely by DFT, which in a few left the potential's cell as it was.", "In our tests the cohesive energies of 22 transition metals missed by 0.4 eV per atom on average, and a compound carries its elements' errors in proportion.", "The states at the Fermi level are averaged over about 0.1 eV.", "The formation energy is relative to antiferromagnetic δ-Mn (lower in r²SCAN than its usual form), fcc Pt and hcp Zn.", "r²SCAN can give a metal moments that are too large, or that the real one lacks, and can choose the wrong order."], "values": {"formation_energy_eV_per_atom": -0.699, "energy_above_hull_meV_per_atom": 0, "cohesive_energy_eV_per_atom": 4.71, "band_gap_eV": 0.0, "states_at_fermi_level_per_eV_per_atom": 0.2, "unenhanced_sommerfeld_coefficient_mJ_per_K2_per_mol_of_atoms": 0.47, "density_g_per_cm3": 14.67, "volume_Å3_per_atom": 14.44, "magnetic_order": "antiferromagnetic", "kind_of_order_is_decided_in_this_method": true, "net_moment_μB_per_formula_unit": 0.0, "formation_energy_with_spin_orbit_eV_per_atom": -0.671, "band_gap_with_spin_orbit_eV": 0.0, "states_at_fermi_level_with_spin_orbit_per_eV_per_atom": 0.2, "dimensions_of_bonding": 3, "is_polar": false, "nearest_neighbours_Å": {"Mn–Pt": 2.69, "Pt–Zn": 2.69}, "neighbours": {"Mn": "8 Pt at 2.69 Å and 4 Zn at 2.85 Å [cuboctahedron]", "Pt": "4 Mn at 2.69 Å, 4 Zn at 2.69 Å and 4 Pt at 2.85 Å [cuboctahedron]", "Zn": "8 Pt at 2.69 Å and 4 Mn at 2.85 Å [cuboctahedron]"}, "lowest_mixture_of_other_formulas": [{"formula": "MnPt", "space_group": "P4/mmm", "share_of_atoms": 0.5, "formation_energy_eV_per_atom": -0.76, "structure_is_from": "the Materials Project"}, {"formula": "PtZn", "space_group": "P4/mmm", "share_of_atoms": 0.5, "formation_energy_eV_per_atom": -0.632, "structure_is_from": "the Materials Project"}], "energy_above_that_mixture_meV_per_atom": -3}, "structure": {"cell": {"a": 4.033, "c": 7.105}, "sites": [["Mn", "2a", 0, 0, 0], ["Pt", "4d", 0, 0.5, 0.25], ["Zn", "2b", 0, 0, 0.5]], "relaxed_in": "r²SCAN", "before_relaxation": {"source": "a calculated one from the Open Quantum Materials Database", "space_group": "I4/mmm", "cell": {"a": 4.077, "c": 7.07}, "sites": [["Mn", "2a", 0, 0, 0], ["Pt", "4d", 0, 0.5, 0.25], ["Zn", "2b", 0, 0, 0.5]]}}, "notes_on_the_results": {"notes": ["No other structure of this formula was found to lie lower.", "Its electrons could fill whole bands, but these overlap the next by at least 1.99 eV."]}, "run_times": {"relaxation_and_ground_state": ["The learned potential PET-OMat, first guess at the structure, which DFT may not use (4 atoms): 8 s on 4 vCPUs (AMD EPYC).", "Our DFT code, r²SCAN single point, 9 runs (spin-polarised): from 7 s (4 atoms, 144 k-points) to 33 s (16 atoms, 200 k-points, light settings) on 4 vCPUs (AMD EPYC), summing to 2.6 min.", "Our DFT code, r²SCAN single point, 2 runs (spin-polarised, light settings): 7 s (8 atoms, 500 k-points) and 10 s (16 atoms, 216 k-points) on 16 vCPUs (AMD EPYC).", "Our DFT code, r²SCAN relaxation (4 atoms, 9×9×9 k-mesh, spin-polarised, 5 steps): 16 s on 4 vCPUs (AMD EPYC).", "Our DFT code, r²SCAN relaxation, 4 runs (spin-polarised): from 11 s (8 atoms, 384 k-points, 6 steps) to 17 s (8 atoms, 720 k-points, 4 steps) on 16 vCPUs (AMD EPYC), summing to 55 s.", "Our DFT code, r²SCAN single point with band energies (8 atoms, 720 k-points, bands at 175 k-points, spin-polarised): 15 s on 16 vCPUs (AMD EPYC).", "Our DFT code, r²SCAN single point with density of states (8 atoms, 144 k-points, 1,152-point k-mesh for the density of states, spin-polarised): 26 s on 4 vCPUs (AMD EPYC).", "Our DFT code, r²SCAN+SOC single point with density of states (8 atoms, 144 k-points, 1,152-point k-mesh for the density of states): 21 s on 16 vCPUs (AMD EPYC).", "Together these used 43 vCPU-minutes."]}}